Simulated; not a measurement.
{"material": "amorphous Ge₄₆Se₅₄", "family": "selector and phase-change alloys", "design": {"base": "Ge", "second": "Se", "second_percent": 54, "third": null, "third_percent": 0, "fourth": null, "fourth_percent": 0}, "nominal_atomic_percent": {"Ge": 46.0, "Se": 54.0}, "method": "One cell of this glass, which learned potentials quenched from the melt and DFT then relaxed. One cell's values scatter about the glass's. The melts were cooled under a load, which was chosen to bring six trial glasses near their measured densities. So fast a quench leaves more disorder than a real glass has, and the composition may really crystallise or unmix. VASP then calculated the cells in r²SCAN+rVV10 at one k-point, without spin. A cell counts as relaxed if no force is over 0.15 eV/Å. A learned potential proposes how the ions follow a strain or a field, and directions in which it slides are pinned. That can leave one cell's modulus a fifth too high. The moduli are Voigt's averages, an upper bound. Neighbours are counted within 0.4 Å of the sum of their covalent radii but not across four-membered rings, and their means are over the atoms. The mean bond length averages each kind of bond's median. The formation energy is from the elements' crystals and molecules, whose runs had their own cutoff and k-meshes, with no correction. The electrons' responses are plain r²SCAN's. The spectrum is of independent electrons on a finer mesh, with the empty bands raised by HSE06's shift. Tauc's line is fitted where α is 100,000 to 400,000 per cm. The index is at 1550 nm, from that spectrum alone. The index leaves out the defects' absorption, below the Tauc gap or under 0.25 eV in r²SCAN. A nearly gapless cell's index can be a fifth from the others'.", "check_against_measurements": {"summary": "Against measurements on chalcogenide films and glasses, this method's mean error, and its root-mean-square error in a change, were: density 3% low and 4% (32 cases, and 1 with no value); Young's modulus 14% low and 20% (32 cases); index 7% high and 11% (18 cases); dielectric constant κ 4% high and 24% (8 cases, and 2 with no value); Tauc gap 22% low and 29% (27 cases). Over amorphous materials of all sorts, they were 1% high and 2% for 50 bond lengths, and 1% high and 13% for 53 coordination numbers. Between like materials the Tauc gap did no better than predicting no change. There were too few cases to judge dielectric constant κ. No formation energy or thermal conductivity was compared.", "properties": {"density": {"bar": "met", "least_change_taken_as_resolved": "10%"}, "Young's modulus": {"bar": "missed, with an error in a change of 20%, against a bar of 13% and 44% for predicting no change", "least_change_taken_as_resolved": "22%"}, "refractive index": {"bar": "missed, with an error in a change of 11%, against a bar of 3.5% and 22% for predicting no change", "least_change_taken_as_resolved": "13%"}, "mean bond length": {"bar": "missed, with an error in a change of 2.7% among films, against a bar of 2% and 22% for predicting no change", "least_change_taken_as_resolved": "4%"}, "mean coordination number": {"bar": "missed, with an error in a change of 13% (15% among films), against a bar of 10% and 69% for predicting no change", "least_change_taken_as_resolved": "17%"}}, "failed": {"Tauc gap, between like materials": "an error in a change of 29%, against a bar of 9% and 24% for predicting no change"}}, "atoms_in_the_cell": {"Ge": 46, "Se": 54}, "density_g_per_cm3": 4.753, "youngs_modulus_gpa": 28.652, "mean_coordination": 2.86, "mean_bond_length_angstrom": 2.469, "formation_energy_ev_per_atom": -0.149, "static_dielectric_constant": 19.754, "refractive_index": 3.239, "tauc_gap_ev": 1.159, "bulk_modulus_gpa": 21.522, "shear_modulus_gpa": 11.209, "electronic_dielectric_constant": 9.544, "hse06_gap_between_levels_at_gamma_ev": 1.04, "failures": [], "structure_from_the_learned_potential": {"cubic_cell_side_angstrom": 13.848, "positions_angstrom": {"Ge": [[11.176, 8.543, 1.041], [4.717, 11.365, 1.089], [0.603, 9.906, 6.335], [12.63, 7.951, 2.975], [5.204, 4.075, 3.904], [10.456, 8.439, 7.982], [4.241, 1.059, 1.036], [12.792, 10.606, 9.94], [9.275, 7.009, 0.393], [7.733, 5.381, 11.559], [2.804, 13.131, 10.425], [8.914, 2.55, 7.471], [8.645, 0.389, 10.285], [1.125, 4.584, 8.068], [5.745, 1.477, 12.78], [1.071, 1.802, 5.848], [2.236, 7.874, 11.745], [11.589, 5.496, 11.402], [1.476, 9.284, 1.285], [6.419, 13.769, 7.738], [12.396, 9.152, 5.198], [3.286, 12.018, 7.271], [4.174, 5.479, 11.926], [2.59, 10.902, 3.92], [4.581, 8.778, 6.847], [9.181, 7.455, 3.964], [11.877, 13.704, 12.046], [12.484, 2.041, 8.725], [8.15, 12.047, 0.76], [5.933, 7.528, 0.166], [11.934, 9.006, 11.643], [12.744, 3.091, 3.078], [6.398, 0.902, 2.417], [5.809, 5.839, 5.562], [1.426, 3.574, 10.968], [6.455, 6.11, 8.67], [9.017, 2.786, 4.121], [0.885, 9.638, 8.809], [13.586, 1.927, 13.508], [7.641, 2.721, 10.654], [9.748, 13.485, 2.672], [8.282, 8.425, 6.506], [2.941, 2.351, 2.745], [12.266, 4.051, 5.848], [5.106, 13.116, 11.634], [10.442, 10.639, 4.714]], "Se": [[9.505, 9.651, 2.692], [5.755, 11.075, 12.835], [9.721, 4.899, 13.173], [12.007, 2.217, 11.717], [0.824, 7.125, 2.067], [7.959, 0.454, 4.303], [8.524, 10.895, 6.039], [11.099, 10.754, 8.314], [2.949, 12.91, 1.151], [13.404, 3.934, 0.873], [7.879, 5.447, 6.637], [4.224, 2.077, 4.797], [7.89, 8.084, 12.592], [9.599, 0.206, 8.149], [6.545, 2.395, 8.434], [12.758, 7.219, 12.954], [9.76, 12.735, 11.803], [3.367, 4.695, 2.51], [6.78, 8.621, 8.433], [3.786, 9.327, 2.009], [12.421, 1.535, 6.15], [10.53, 1.961, 2.229], [0.326, 10.883, 2.49], [0.986, 7.454, 9.738], [12.833, 13.616, 0.381], [0.944, 4.325, 5.546], [11.147, 6.069, 3.171], [12.221, 7.342, 6.739], [4.301, 5.792, 7.343], [5.942, 4.995, 13.425], [5.842, 8.053, 4.739], [0.788, 1.336, 3.214], [1.152, 12.274, 6.233], [6.424, 11.794, 2.63], [3.051, 10.654, 9.294], [12.479, 4.58, 8.43], [2.18, 5.961, 13.143], [5.029, 11.257, 5.981], [13.398, 12.829, 10.427], [1.922, 1.752, 12.616], [6.845, 12.585, 9.952], [11.076, 10.382, 13.376], [2.21, 8.695, 5.135], [7.032, 3.369, 2.476], [7.669, 6.617, 2.118], [9.577, 3.785, 9.556], [10.379, 7.628, 10.356], [11.443, 12.7, 4.207], [3.872, 0.225, 8.244], [4.578, 7.744, 11.181], [1.19, 2.11, 8.85], [3.856, 3.796, 10.375], [7.715, 0.697, 0.325], [1.499, 9.88, 12.791]]}}, "structure_relaxed_by_dft": {"cubic_cell_side_angstrom": 13.851, "positions_angstrom": {"Ge": [[10.997, 8.671, 1.458], [4.624, 11.422, 0.998], [0.645, 9.952, 6.392], [12.562, 7.816, 3.158], [5.071, 4.083, 3.723], [10.724, 8.572, 8.206], [3.907, 1.157, 0.754], [12.965, 10.706, 10.151], [9.243, 7.174, 0.51], [8.055, 6.11, 11.334], [2.915, 13.108, 10.3], [9.113, 2.595, 7.589], [8.741, 0.018, 10.062], [0.813, 4.573, 8.142], [5.8, 1.616, 12.495], [1.068, 1.841, 5.844], [2.277, 7.874, 11.681], [11.803, 5.637, 11.564], [1.469, 9.21, 1.341], [6.421, 13.667, 7.492], [12.472, 9.134, 5.276], [3.36, 12.012, 7.184], [4.296, 5.51, 11.665], [2.62, 10.916, 3.882], [4.659, 8.731, 6.826], [8.775, 7.22, 4.435], [11.855, 13.712, 12.144], [12.487, 1.848, 8.814], [8.046, 12.065, 0.606], [5.94, 7.546, 13.832], [12.111, 9.152, 11.936], [12.606, 3.097, 3.17], [6.212, 0.886, 2.298], [5.673, 5.816, 5.38], [1.427, 3.64, 10.951], [6.46, 5.864, 8.49], [8.879, 2.837, 3.983], [0.947, 9.702, 8.873], [13.514, 1.973, 13.639], [7.574, 2.142, 10.607], [9.681, 13.473, 2.616], [8.685, 8.534, 6.741], [2.778, 2.243, 2.721], [12.042, 3.905, 5.887], [5.257, 13.162, 11.375], [10.548, 10.658, 4.79]], "Se": [[9.297, 9.612, 3.013], [5.775, 11.179, 12.767], [9.723, 5.165, 13.106], [11.905, 2.233, 11.872], [0.779, 7.08, 2.213], [7.885, 0.492, 4.217], [8.74, 10.939, 6.301], [11.265, 10.898, 8.518], [2.786, 12.86, 1.054], [13.396, 3.994, 0.993], [7.779, 5.228, 6.34], [4.121, 2.142, 4.784], [8.032, 8.443, 12.697], [9.801, 0.191, 7.975], [6.657, 2.26, 8.319], [12.917, 7.273, 13.102], [9.831, 12.549, 11.781], [3.178, 4.615, 2.377], [6.953, 8.372, 8.398], [3.809, 9.317, 1.969], [12.467, 1.388, 6.264], [10.472, 1.965, 2.161], [0.342, 10.83, 2.557], [0.989, 7.468, 9.698], [12.762, 13.643, 0.507], [0.73, 4.372, 5.596], [11.076, 6.017, 3.553], [12.387, 7.378, 6.948], [4.225, 5.76, 7.21], [6.234, 5.086, 12.944], [5.85, 8.08, 4.681], [0.63, 1.253, 3.318], [1.199, 12.317, 6.205], [6.356, 11.801, 2.536], [3.185, 10.666, 9.243], [12.179, 4.407, 8.493], [2.402, 5.968, 13.083], [5.115, 11.225, 5.922], [13.615, 12.896, 10.726], [1.871, 1.77, 12.714], [6.869, 12.32, 9.653], [11.189, 10.456, 13.713], [2.278, 8.722, 5.212], [6.921, 3.412, 2.311], [7.408, 6.844, 1.948], [9.337, 3.633, 9.925], [10.558, 7.772, 10.516], [11.456, 12.712, 4.136], [3.937, 0.247, 8.13], [4.552, 7.774, 10.846], [1.192, 2.106, 8.887], [3.814, 3.724, 10.252], [7.625, 0.725, 0.198], [1.56, 9.856, 12.823]]}}, "run_times": ["melt and quench on a learned NEP in LAMMPS, and an anneal on PET-MAD-S 1.6, 6 runs (100 atoms): 756 to 1,267 s each on 4 vCPUs (AMD EPYC, Intel Xeon).", "r²SCAN+rVV10 relaxation in VASP, 6 runs (100 atoms): 321 to 1,048 s each on 16 vCPUs (AMD EPYC, Intel Xeon).", "r²SCAN response to a field in VASP, 4 runs (100 atoms): 1,077 to 2,839 s each on 16 vCPUs (AMD EPYC, Intel Xeon).", "r²SCAN+rVV10 force constants in VASP, 4 runs (100 atoms): 495 to 800 s each on 16 vCPUs (AMD EPYC).", "r²SCAN+rVV10 elastic constants in VASP, 6 runs (100 atoms): 774 to 1,300 s each on 16 vCPUs (AMD EPYC, Intel Xeon).", "HSE06 levels in VASP, 4 runs (100 atoms): 120 to 231 s each on 16 vCPUs (AMD EPYC, Intel Xeon).", "r²SCAN optical spectrum in VASP, 4 runs (100 atoms): 420 to 1,286 s each on 16 vCPUs (AMD EPYC, Intel Xeon)."]}